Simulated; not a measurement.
{"formula": "TlHgAs3S6", "space_group": "P2_1/c", "property": "spin–orbit splittings at the band edges", "method": {"name": "r²SCAN with spin–orbit coupling", "program": "dft", "known_error": "In our tests on 11 semiconductors with no atom heavier than tellurium, r²SCAN's split-off energies were typically 5% under the measured ones (in Carrier and Wei, arXiv:cond-mat/0403409), while its gaps are usually too narrow, and its spin splittings have had only one test against measurement (Sakano et al., arXiv:1205.3005)."}, "notes": ["The bands, and so the gap, were made self-consistent with spin–orbit coupling, with no atom moved.", "The crystal has an inversion, which with time reversal keeps every level twofold, so no band's spins are split.", "Coordinates of k are in the reciprocal axes of the conventional cell.", "The remaining notes are on the crystal's structure and ground state.", "The gap in r²SCAN is typically 20 to 30% too narrow, by our tests."], "caution": "The crystal's structure or ground state is in some doubt; see the notes after the results.", "values": {"r²SCAN_gap_without_the_coupling_eV": 1.84, "r²SCAN_gap_with_the_coupling_eV": 1.8, "valence_top_at": "zone-boundary point k = (0.5, 0, 0)", "conduction_bottom_at": "near k = (0.4, 0, −0.65)", "valence_spin_splitting_meV": 0, "valence_spin_splitting_coefficient_α_eV_Å": 0, "conduction_spin_splitting_meV": 0, "conduction_spin_splitting_coefficient_α_eV_Å": 0}, "structure": {"cell": {"a": 6.103, "b": 11.759, "c": 17.183, "beta": 109.79}, "sites": [["Tl", "4e", 0.0689, 0.1157, 0.1912], ["Hg", "4e", 0.1805, 0.5986, 0.0973], ["As", "4e", 0.3123, 0.1661, 0.9176], ["As", "4e", 0.4061, 0.633, 0.931], ["As", "4e", 0.4477, 0.1308, 0.7466], ["S", "4e", 0.063, 0.6402, 0.9513], ["S", "4e", 0.2232, 0.6415, 0.7892], ["S", "4e", 0.2478, 0.1555, 0.3814], ["S", "4e", 0.3489, 0.636, 0.6169], ["S", "4e", 0.3698, 0.5565, 0.2419], ["S", "4e", 0.493, 0.1776, 0.0568]], "relaxed_in": "r²SCAN", "starting_structure": "a measured one from the Crystallography Open Database"}, "ground_state": {"method": "r²SCAN", "program": "dft", "energy_above_hull_meV_per_atom": 0, "magnetic_order": "none"}, "notes_on_the_results": {"notes": ["Without the coupling, neither edge is a threefold level that lies clear of the other bands, so no split-off energy is given.", "The remaining notes are on the crystal's structure and ground state.", "Its volume ends 7% larger than in the measured structure from which it began, which is beyond the usual error."]}, "run_times": {"this_property": ["r²SCAN+SOC single point with band energies (44 atoms, 8 k-points, with a search for the band edges over many further k-points): 89 s on 16 vCPUs (AMD EPYC)."]}}